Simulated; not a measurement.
{"formula": "Y3MgIr8", "space_group": "R3m", "property": "orbital make-up of the electronic states", "method": {"name": "r²SCAN, with Löwdin's projections of the states", "program": "our DFT code", "known_error": "In our tests on 61 crystals, our DFT code and VASP agreed within 0.05 eV on a centre and 1 point on a share nine times in ten, but another choice of orbitals often changes a share by 10 to 60% of itself, and typically moves a centre by 0.1 eV, or by 0.3 for an early metal's d and 0.7 for a metal's p."}, "notes": ["Our DFT code projects the states on free atoms' orbitals, made orthogonal by Löwdin's method, and our own script averages over energy, so counts and shares are approximate.", "A shell's centre is the mean energy of the middle 80% of its filled states, over all its element's atoms, and its marks are the means around their 10% and 90% points. Its count includes its share of the bonds, so a formally empty shell has one too.", "Energies are from the Fermi level, and states are counted down to −12 eV, or −17 for Y 4d. A shell may have gaps between its marks, so its centre is a mean and needn't be a level. Weight in a distant band can pull a mark far out, and the centre too.", "Densities of states are of both spins, and are converged to about 5%, except beside narrow peaks and in dips. Those at the Fermi level are averaged over about 0.1 eV, so beside a steep edge they take in its tail.", "The rest of the states lies in shells that aren't named, such as most elements' outer s, or in no orbital, as between the atoms. Most metals' empty p shells aren't projected on, so their neighbours' counts and shares take in part of that weight.", "The d shell of Y is wide enough to take in part of the neighbours' states, so its weight in the filled states and at the Fermi level can be too high.", "These states are calculated without spin–orbit coupling, which would split Ir 5d."], "structure": {"cell": {"a": 5.295, "c": 25.957}, "sites": [["Y", "3a", 0, 0, 0], ["Y", "3a", 0, 0, 0.1272], ["Y", "3a", 0, 0, 0.5066], ["Mg", "3a", 0, 0, 0.6295], ["Ir", "3a", 0, 0, 0.315], ["Ir", "3a", 0, 0, 0.8152], ["Ir", "9b", 0.1671, 0.8329, 0.398], ["Ir", "9b", 0.1669, 0.8331, 0.8993]], "relaxed_in": "r²SCAN", "starting_structure": "a calculated one from the Alexandria database"}, "values": {"filled_shells": {"Y 4d": {"electrons_per_atom": 2.2, "centre_eV": -3.02, "lower_mark_eV": -5.6, "upper_mark_eV": -0.9}, "Ir 5d": {"electrons_per_atom": 8.0, "centre_eV": -3.06, "lower_mark_eV": -5.4, "upper_mark_eV": -0.6}}, "states_at_the_fermi_level_per_eV_per_atom": 0.8, "mean_states_per_eV_per_atom_in_ranges_from_the_fermi_level": {"−1.5 to 0 eV": 1.02, "−0.3 to 0 eV": 1.02, "0 to 0.3 eV": 0.5, "0 to 1.5 eV": 0.63}, "shares_at_the_fermi_level_percent": {"Ir 5d": 76, "Y 4d": 16, "the rest": 8}, "states_at_the_fermi_level_per_eV_per_atom_of_its_element": {"Y 4d": 0.53, "Ir 5d": 0.91}}, "ground_state": {"method": "r²SCAN", "program": "our DFT code", "energy_above_hull_meV_per_atom": 7, "magnetic_order": "none"}, "notes_on_the_results": {"notes": ["Within 1.5 eV of the Fermi level the density of states, per eV and atom and averaged over about 0.1 eV, is highest (1.52) at −0.90 eV. Within 1.5 eV of the Fermi level it is lowest (0.35) at +0.25 eV."]}, "run_times": {"this_property": ["Our DFT code, r²SCAN single point with density of states (12 atoms, 8×8×8 k-mesh, 15×15×15 k-mesh for the density of states): 63 s on 16 vCPUs (AMD EPYC)."]}}